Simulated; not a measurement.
{"formula": "Ca2LaTaO6", "space_group": "Pc", "property": "infrared spectrum", "method": {"name": "r²SCAN, from the harmonic vibrations at Γ and the Born charges", "program": "dft", "known_error": "In our tests of r²SCAN on 200 measured infrared and Raman lines of 41 crystals, half of the frequencies were within 1.6% and nine in ten within 7%, soft ones worst, but no intensity was compared with a measurement."}, "notes": ["By symmetry, the optical modes are 28A′ + 29A″, seen in both Raman and infrared spectra.", "Only a few kinds of bond are examined in naming a mode's motion, so it may also stretch others.", "The lines are at their harmonic, transverse frequencies. Stability away from Γ wasn't calculated. Intensities are areas, averaged over directions and for a mole of the formula as it's written. A relative one has the largest as 100. Brackets give the direction of the field that is absorbed. Only the main shares of the kinetic energy are given.", "The values leave out spin–orbit coupling.", "The remaining notes are on the crystal's structure and ground state.", "In a wide-gap oxide of Ti, V, Nb, Ta, Mo or W, the gap in r²SCAN is typically 0 to 15% below the measured edge of absorption, by our tests."], "caution": "Some of these results are doubtful; see the notes after them.", "values": {"infrared_active_lines": 57, "strongest_line_cm-1": 332, "its_intensity_km_per_mol": 1047, "total_intensity_km_per_mol": 10119, "highest_polar_longitudinal_frequency_cm-1": 755, "lines": [{"frequency_cm-1": 71, "symmetry": "A″ (∥ b)", "relative_intensity": 0, "raman_active": true, "kinetic_energy": "Ta 44%, La 35%, O 17%"}, {"frequency_cm-1": 82, "symmetry": "A′ (⊥ b)", "relative_intensity": 17, "raman_active": true, "kinetic_energy": "Ta 37%, O 31%, La 17%"}, {"frequency_cm-1": 90, "symmetry": "A′ (⊥ b)", "relative_intensity": 27, "raman_active": true, "kinetic_energy": "La 56%, O 25%, Ca 17%"}, {"frequency_cm-1": 103, "symmetry": "A″ (∥ b)", "relative_intensity": 0, "raman_active": true, "kinetic_energy": "La 75%"}, {"frequency_cm-1": 114, "symmetry": "A′ (⊥ b)", "relative_intensity": 2, "raman_active": true, "kinetic_energy": "La 38%, O 29%, Ca 21%"}, {"frequency_cm-1": 121, "symmetry": "A″ (∥ b)", "relative_intensity": 2, "raman_active": true, "kinetic_energy": "Ta 59%, O 19%", "motion": "shifts TaO₆ groups"}, {"frequency_cm-1": 127, "symmetry": "A′ (⊥ b)", "relative_intensity": 0, "raman_active": true, "kinetic_energy": "O 49%, La 25%, Ca 20%"}, {"frequency_cm-1": 131, "symmetry": "A″ (∥ b)", "relative_intensity": 0, "raman_active": true, "kinetic_energy": "O 57%, Ca 29%"}, {"frequency_cm-1": 138, "symmetry": "A′ (⊥ b)", "relative_intensity": 12, "raman_active": true, "kinetic_energy": "Ta 37%, La 34%, Ca 20%"}, {"frequency_cm-1": 140, "symmetry": "A″ (∥ b)", "relative_intensity": 0, "raman_active": true, "kinetic_energy": "La 38%, Ta 33%, Ca 15%"}, {"frequency_cm-1": 151, "symmetry": "A′ (⊥ b)", "relative_intensity": 47, "raman_active": true, "kinetic_energy": "O 40%, La 33%"}, {"frequency_cm-1": 154, "symmetry": "A″ (∥ b)", "relative_intensity": 26, "raman_active": true, "kinetic_energy": "La 59%, Ta 20%, O 17%"}, {"frequency_cm-1": 165, "symmetry": "A′ (⊥ b)", "relative_intensity": 1, "raman_active": true, "kinetic_energy": "Ca 84%"}, {"frequency_cm-1": 171, "symmetry": "A″ (∥ b)", "relative_intensity": 4, "raman_active": true, "kinetic_energy": "Ca 75%"}, {"frequency_cm-1": 190, "symmetry": "A″ (∥ b)", "relative_intensity": 24, "raman_active": true, "kinetic_energy": "O 61%, Ca 24%", "motion": "bends TaO₆ groups"}, {"frequency_cm-1": 193, "symmetry": "A″ (∥ b)", "relative_intensity": 5, "raman_active": true, "kinetic_energy": "O 56%, Ca 37%"}, {"frequency_cm-1": 202, "symmetry": "A″ (∥ b)", "relative_intensity": 1, "raman_active": true, "kinetic_energy": "Ca 60%, O 30%"}, {"frequency_cm-1": 217, "symmetry": "A″ (∥ b)", "relative_intensity": 6, "raman_active": true, "kinetic_energy": "Ca 55%, O 38%"}, {"frequency_cm-1": 230, "symmetry": "A′ (⊥ b)", "relative_intensity": 43, "raman_active": true, "kinetic_energy": "O 53%, Ca 29%"}, {"frequency_cm-1": 232, "symmetry": "A′ (⊥ b)", "relative_intensity": 10, "raman_active": true, "kinetic_energy": "Ca 45%, O 39%"}, {"frequency_cm-1": 238, "symmetry": "A′ (⊥ b)", "relative_intensity": 45, "raman_active": true, "kinetic_energy": "O 43%, Ca 34%, Ta 22%"}, {"frequency_cm-1": 239, "symmetry": "A″ (∥ b)", "relative_intensity": 0, "raman_active": true, "kinetic_energy": "O 68%, Ca 26%"}, {"frequency_cm-1": 245, "symmetry": "A′ (⊥ b)", "relative_intensity": 37, "raman_active": true, "kinetic_energy": "O 59%, Ca 29%"}, {"frequency_cm-1": 248, "symmetry": "A′ (⊥ b)", "relative_intensity": 8, "raman_active": true, "kinetic_energy": "Ca 69%, O 25%"}, {"frequency_cm-1": 260, "symmetry": "A″ (∥ b)", "relative_intensity": 3, "raman_active": true, "kinetic_energy": "O 75%, Ca 18%", "motion": "bends TaO₆ groups"}, {"frequency_cm-1": 267, "symmetry": "A″ (∥ b)", "relative_intensity": 18, "raman_active": true, "kinetic_energy": "O 60%, Ca 28%"}, {"frequency_cm-1": 278, "symmetry": "A′ (⊥ b)", "relative_intensity": 0, "raman_active": true, "kinetic_energy": "Ca 54%, O 32%"}, {"frequency_cm-1": 279, "symmetry": "A′ (⊥ b)", "relative_intensity": 3, "raman_active": true, "kinetic_energy": "O 61%, Ca 17%, Ta 17%", "motion": "bends TaO₆ groups"}, {"frequency_cm-1": 287, "symmetry": "A″ (∥ b)", "relative_intensity": 44, "raman_active": true, "kinetic_energy": "O 49%, Ca 46%"}, {"frequency_cm-1": 289, "symmetry": "A″ (∥ b)", "relative_intensity": 25, "raman_active": true, "kinetic_energy": "O 60%, Ca 29%"}, {"frequency_cm-1": 298, "symmetry": "A″ (∥ b)", "relative_intensity": 10, "raman_active": true, "kinetic_energy": "Ca 55%, O 30%"}, {"frequency_cm-1": 301, "symmetry": "A′ (⊥ b)", "relative_intensity": 3, "raman_active": true, "kinetic_energy": "O 93%", "motion": "turns TaO₆ groups"}, {"frequency_cm-1": 327, "symmetry": "A′ (⊥ b)", "relative_intensity": 95, "raman_active": true, "kinetic_energy": "O 67%, Ca 26%"}, {"frequency_cm-1": 329, "symmetry": "A″ (∥ b)", "relative_intensity": 45, "raman_active": true, "kinetic_energy": "O 72%, Ca 19%", "motion": "bends TaO₆ groups"}, {"frequency_cm-1": 332, "symmetry": "A′ (⊥ b)", "relative_intensity": 100, "raman_active": true, "kinetic_energy": "O 60%, Ca 30%"}, {"frequency_cm-1": 353, "symmetry": "A′ (⊥ b)", "relative_intensity": 36, "raman_active": true, "kinetic_energy": "O 60%, Ca 30%", "motion": "bends TaO₆ groups"}, {"frequency_cm-1": 374, "symmetry": "A′ (⊥ b)", "relative_intensity": 2, "raman_active": true, "kinetic_energy": "O 97%", "motion": "bends TaO₆ groups"}, {"frequency_cm-1": 377, "symmetry": "A″ (∥ b)", "relative_intensity": 21, "raman_active": true, "kinetic_energy": "O 70%, Ca 16%", "motion": "bends TaO₆ groups"}, {"frequency_cm-1": 400, "symmetry": "A″ (∥ b)", "relative_intensity": 0, "raman_active": true, "kinetic_energy": "O 95%", "motion": "bends TaO₆ groups"}, {"frequency_cm-1": 423, "symmetry": "A′ (⊥ b)", "relative_intensity": 5, "raman_active": true, "kinetic_energy": "O 100%", "motion": "bends TaO₆ groups"}, {"frequency_cm-1": 429, "symmetry": "A′ (⊥ b)", "relative_intensity": 1, "raman_active": true, "kinetic_energy": "O 93%", "motion": "bends TaO₆ groups"}, {"frequency_cm-1": 430, "symmetry": "A″ (∥ b)", "relative_intensity": 0, "raman_active": true, "kinetic_energy": "O 98%", "motion": "bends TaO₆ groups"}, {"frequency_cm-1": 436, "symmetry": "A′ (⊥ b)", "relative_intensity": 3, "raman_active": true, "kinetic_energy": "O 98%", "motion": "bends TaO₆ groups"}, {"frequency_cm-1": 445, "symmetry": "A″ (∥ b)", "relative_intensity": 0, "raman_active": true, "kinetic_energy": "O 89%", "motion": "bends TaO₆ groups"}, {"frequency_cm-1": 484, "symmetry": "A″ (∥ b)", "relative_intensity": 0, "raman_active": true, "kinetic_energy": "O 99%", "motion": "bends TaO₆ groups"}, {"frequency_cm-1": 495, "symmetry": "A′ (⊥ b)", "relative_intensity": 40, "raman_active": true, "kinetic_energy": "O 98%", "motion": "stretches Ta–O antisymmetrically"}, {"frequency_cm-1": 499, "symmetry": "A″ (∥ b)", "relative_intensity": 66, "raman_active": true, "kinetic_energy": "O 97%", "motion": "stretches Ta–O antisymmetrically"}, {"frequency_cm-1": 510, "symmetry": "A′ (⊥ b)", "relative_intensity": 35, "raman_active": true, "kinetic_energy": "O 98%", "motion": "stretches Ta–O antisymmetrically"}, {"frequency_cm-1": 524, "symmetry": "A″ (∥ b)", "relative_intensity": 22, "raman_active": true, "kinetic_energy": "O 93%", "motion": "stretches Ta–O antisymmetrically"}, {"frequency_cm-1": 540, "symmetry": "A′ (⊥ b)", "relative_intensity": 4, "raman_active": true, "kinetic_energy": "O 100%", "motion": "stretches Ta–O antisymmetrically"}, {"frequency_cm-1": 544, "symmetry": "A′ (⊥ b)", "relative_intensity": 55, "raman_active": true, "kinetic_energy": "O 96%", "motion": "stretches Ta–O antisymmetrically"}, {"frequency_cm-1": 554, "symmetry": "A″ (∥ b)", "relative_intensity": 2, "raman_active": true, "kinetic_energy": "O 95%", "motion": "stretches Ta–O antisymmetrically"}, {"frequency_cm-1": 567, "symmetry": "A′ (⊥ b)", "relative_intensity": 5, "raman_active": true, "kinetic_energy": "O 100%", "motion": "stretches Ta–O antisymmetrically"}, {"frequency_cm-1": 573, "symmetry": "A″ (∥ b)", "relative_intensity": 2, "raman_active": true, "kinetic_energy": "O 98%", "motion": "stretches Ta–O antisymmetrically"}, {"frequency_cm-1": 633, "symmetry": "A″ (∥ b)", "relative_intensity": 0, "raman_active": true, "kinetic_energy": "O 98%", "motion": "stretches Ta–O antisymmetrically"}, {"frequency_cm-1": 753, "symmetry": "A′ (⊥ b)", "relative_intensity": 0, "raman_active": true, "kinetic_energy": "O 100%", "motion": "stretches Ta–O symmetrically"}, {"frequency_cm-1": 754, "symmetry": "A″ (∥ b)", "relative_intensity": 0, "raman_active": true, "kinetic_energy": "O 100%", "motion": "stretches Ta–O symmetrically"}]}, "structure": {"cell": {"a": 5.661, "b": 5.901, "c": 9.926, "beta": 124.64}, "sites": [["Ca", "2a", 0, 0.1954, 0], ["Ca", "2a", 0.2287, 0.2478, 0.7458], ["La", "2a", 0.4611, 0.3029, 0.4909], ["Ta", "2a", 0.7268, 0.2476, 0.2435], ["O", "2a", 0.0669, 0.068, 0.2984], ["O", "2a", 0.3899, 0.4278, 0.1931], ["O", "2a", 0.4829, 0.0307, 0.6759], ["O", "2a", 0.6167, 0.2979, 0.0162], ["O", "2a", 0.8459, 0.1951, 0.4742], ["O", "2a", 0.9691, 0.4708, 0.8132]], "relaxed_in": "r²SCAN", "starting_structure": "a calculated one from the Materials Project"}, "ground_state": {"method": "r²SCAN", "program": "dft", "energy_above_hull_meV_per_atom": 0, "magnetic_order": "none"}, "notes_on_the_results": {"notes": ["The second strongest line, at 327 cm⁻¹, is 95% as strong as the strongest, so a small error could make them change places.", "The Born charges, as means over directions and each element's atoms, are 2.57 for Ca, 4.13 for La, 6.20 for Ta and −2.58 for O. A line's dipole needn't follow from the mean Born charges, since their principal values run from −4.24 to −1.61 for O."]}, "run_times": {"this_property": ["r²SCAN DFPT Γ-point phonons, permittivity and Born charges with their ground state (20 atoms, 36 k-points, further k-points of its own for the field's response): 2.3 min on 4 vCPUs (AMD EPYC 9R45)."]}}